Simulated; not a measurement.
{"formula": "PbCrO3", "space_group": "Pm-3m", "property": "electric field gradients and quadrupole couplings", "method": {"name": "r²SCAN+U (U = 1 eV on Cr)", "program": "dft", "known_error": "In our tests on 74 crystals, none a known magnet or with a U, 83 quadrupole couplings lay typically 10% from the measured ones, but small ones can be far off, and in four salts with nearly degenerate d orbitals Fe's Mössbauer splittings were mostly 1.6 to 3 times too large."}, "notes": ["The gradients are for atoms at rest. Vzz is the tensor's principal value of largest size. A coupling is the size of eQVzz/h, for the isotope's tabulated quadrupole moment Q (Stone, IAEA, INDC(NDS)-0833, 2021).", "Spin–orbit coupling is left out, which can move the gradients at and beside Pb. In our tests it moved some heavy elements' by next to nothing, and Bi's in Bi₂Se₃ by over half.", "The gradients are those of the magnetic state, whose order, uneven filling of the orbitals or slight distortion can give a site a gradient or an asymmetry that the structure's symmetry forbids. Where it makes a site's atoms differ, the largest is given. An NQR line leaves out the hyperfine field of that order, which would split it.", "The remaining notes are on the crystal's structure and ground state.", "r²SCAN+U can choose the wrong magnetic order, or give one to a crystal that really has none."], "caution": "The crystal's structure or ground state is in some doubt; see the notes after the results.", "values": {"sites": {"Pb": {"Vzz_1e21_V_per_m2": 0.0}, "Cr": {"Vzz_1e21_V_per_m2": 0.0}, "O": {"Vzz_1e21_V_per_m2": 4.42, "asymmetry": 0.0, "Vzz_axis": "along ⟨100⟩ (towards a neighbouring Cr)", "isotope": "17O", "quadrupole_coupling_size_MHz": 2.74, "highest_NQR_line_MHz": 0.821}}}, "structure": {"cell": {"a": 3.854}, "sites": [["Pb", "1a", 0, 0, 0], ["Cr", "1b", 0.5, 0.5, 0.5], ["O", "3c", 0, 0.5, 0.5]], "relaxed_in": "r²SCAN+U (U = 1 eV on Cr)", "starting_structure": "a calculated one from the Materials Project"}, "ground_state": {"method": "r²SCAN+U", "program": "dft", "energy_above_hull_meV_per_atom": 137, "magnetic_order": "ferromagnetic"}, "notes_on_the_results": {"notes": ["Among the atoms of O, Vzz lies along 3 different directions.", "By Löwdin's projections, O's p orbital along the axis of Vzz holds 1.59 electrons, and the two across it 1.68 each on average. These counts move charge from anions to cations, so they compare only between sites with like neighbours, and to about 0.03 electron. In our tests an imbalance of under 0.2 electron followed the gradient poorly.", "The remaining notes are on the crystal's structure and ground state.", "The Cr ions lie on a symmetry axis and, by a rough count from the net moment, may have their d level partly filled. Uniform strains that split it led to no clearly lower state, but no run started from a Jahn–Teller distortion that alternates from ion to ion. So r²SCAN+U could have missed a gap that needs such a distortion, or an order of the orbitals or charges.", "The electrons with a U may settle in several states, and this is the lowest that a search found in this cell.", "The crystal comes out as a metal with its U, which suits insulators: a U favours moments, and an order of charges or orbitals that would open a gap can be missed."]}, "run_times": {"this_property": ["r²SCAN+U single point with electric field gradients, 2 runs (5 atoms, spin-polarised): 24 s (3,456 k-points) and 34 s (6,912 k-points) on 4 vCPUs (AMD EPYC).", "r²SCAN+U single point (5 atoms, 2,048 k-points, spin-polarised): 18 s on 4 vCPUs (AMD EPYC).", "Together these used 5.1 vCPU-minutes."]}}